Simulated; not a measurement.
{"formula": "LiMnF4", "space_group": "P2_1/c", "property": "refractive index and optical absorption", "method": {"name": "r²SCAN+U by independent particles, moved to HSE06's gap, without excitons, local fields, phonons or spin–orbit coupling", "program": "dft", "known_error": "We have no test on magnets, and in our tests on 54 other crystals with direct gaps over 1.2 eV, it missed the refractive index measured below the gap by 3% on average."}, "notes": ["In a magnet one shift for all transitions is crude, and those within an ion's own shell, which colour many such crystals, are missing.", "The onsets share the error of HSE06's gap. In our tests on 44 magnetic insulators of 3d metals, HSE06 missed the measured gap, mostly an edge of absorption, by 0.7 eV on average, and was usually too wide.", "Coordinates of k are in the reciprocal axes of the conventional cell.", "The remaining notes are on the crystal's structure and ground state.", "In our tests on five chlorides and bromides, the gap in r²SCAN with a U was up to 1.5 eV too narrow. We have tested no fluoride, whose gap may be several eV too narrow.", "r²SCAN+U can choose the wrong magnetic order, or give one to a crystal that really has none."], "caution": "The crystal's structure or ground state is in some doubt; see the notes after the results.", "structure": {"cell": {"a": 5.401, "b": 4.626, "c": 5.716, "beta": 113.51}, "sites": [["Li", "2a", 0, 0, 0], ["Mn", "2d", 0.5, 0, 0.5], ["F", "4e", 0.1735, 0.1852, 0.3575], ["F", "4e", 0.3483, 0.7163, 0.6377]], "relaxed_in": "r²SCAN+U (U = 1.7 eV on Mn)", "starting_structure": "a calculated one from the Open Quantum Materials Database"}, "values": {"refractive_index_at_long_wavelengths": 1.56, "electronic_permittivity": 2.44, "refractive_index_at_589_nm": 1.59, "refractive_index_at_589_nm_by_polarisation": {"nearly perpendicular to the ab plane": 1.56, "along b": 1.59, "at 8° from a": 1.62}, "birefringence_at_long_wavelengths": 0.07, "birefringence_at_589_nm": 0.065, "abbe_number": 28, "onset_of_direct_absorption_at_1_per_μm_eV": 3.84, "onset_above_band_gap_eV": 0.1, "onset_of_direct_absorption_at_10_per_μm_eV": 4.1, "direct_absorption_at_589_nm_per_μm": 0, "efficiency_of_an_ideal_solar_cell_0.5_μm_thick_by_direct_absorption_percent": 0.2}, "ground_state": {"method": "r²SCAN+U", "program": "dft", "energy_above_hull_meV_per_atom": 0, "magnetic_order": "ferromagnetic", "kind_of_order_is_decided_in_this_method": false}, "notes_on_the_results": {"notes": ["Every transition is moved up by 1.73 eV, which makes the least direct gap 3.84 eV, as in HSE06. The band gap in HSE06 is 3.73 eV, and without phonons nothing is absorbed between the two.", "The transition across r²SCAN+U's least direct gap, at the zone-boundary point k = (0.5, 0, 0), is forbidden or nearly so: its Kane energy 2|p|²/m is under 0.01 eV. No transition at that point up to 3.0 eV higher has a mean Kane energy of 1 eV.", "Some polarisation reaches 1 per μm at 3.84 eV, and at 4.52 eV all of them do, a spread of 0.68 eV. The first polarisation lies at 10° from c and the last at 36° from a, 67° apart.", "Up to 11 eV, the mean ε₂, smoothed, has 5 peaks, of which the lowest in energy and the most prominent are 0.94 at 4.3 eV, 2.0 at 7.8 eV, 2.2 at 8.7 eV and 1.5 at 10.2 eV.", "The remaining notes are on the crystal's structure and ground state.", "The magnetic order is undecided, since the lowest states are too close to rank with confidence.", "The gap depends on the order: in r²SCAN+U and on the same k-points, another state, with opposed spins and no net moment, has a gap that is 0.14 eV wider."]}, "run_times": {"this_property": ["HSE06 single point with band energies (12 atoms, 75 k-points, bands at 8 k-points, spin-polarised): 33 s on 16 vCPUs (AMD EPYC).", "r²SCAN+U single point with independent-particle optics, 2 runs (12 atoms, 288 k-points, spin-polarised): 24 s (1 k-point for the optics, 27 empty bands) and 2.2 min (42 empty bands) on 16 vCPUs (AMD EPYC).", "Together these used 51 vCPU-minutes."]}}